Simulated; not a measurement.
{"formula": "Ba2SrSi2", "space_group": "P4/mbm", "property": "orbital make-up of the electronic states", "method": {"name": "r²SCAN, with Löwdin's projections of the states", "program": "our DFT code", "known_error": "In our tests on 61 crystals, our DFT code and VASP agreed within 0.05 eV on a centre and 1 point on a share nine times in ten, but another choice of orbitals often changes a share by 10 to 60% of itself, and typically moves a centre by 0.1 eV, or by 0.3 for an early metal's d and 0.7 for a metal's p."}, "notes": ["Our DFT code projects the states on free atoms' orbitals, made orthogonal by Löwdin's method, and our own script averages over energy, so counts and shares are approximate."], "caution": "The crystal's structure or ground state is in some doubt; see the notes after the results.", "structure": {"cell": {"a": 8.245, "c": 5.203}, "sites": [["Ba", "4g", 0.1693, 0.6693, 0], ["Sr", "2b", 0, 0, 0.5], ["Si", "4h", 0.398, 0.898, 0.5]], "relaxed_in": "r²SCAN", "starting_structure": "a calculated one from the Alexandria database"}, "values": {"filled_shells": null, "shares_at_the_fermi_level_percent": null}, "ground_state": {"method": "r²SCAN", "program": "our DFT code", "energy_above_hull_meV_per_atom": 79, "magnetic_order": "ferrimagnetic", "kind_of_order_is_decided_in_this_method": false}, "notes_on_the_results": {"notes": ["A run for this analysis departs from the ground state's: a moment differs by 0.60 μB. So one of the two isn't converged, or they are in different states. For that reason its figures, which follow, don't count as the crystal's values. Filled states per atom, of the shells that this analysis covers, with their centre, and in brackets their mean energies around the 10% and the 90% mark: Ba 5p, 6.0 electrons at −13.73 eV (−13.99 to −13.49); Si 3p, 3.8 electrons at −1.41 eV (−4.19 to −0.25). Energies are from the Fermi level, and states are counted down to −17 eV. A shell may have gaps between its marks, and a little weight in a distant band can pull either one far out.", "A run for this analysis departs from the ground state's: a moment differs by 0.60 μB. So one of the two isn't converged, or they are in different states. For that reason its figures, which follow, don't count as the crystal's values. States at the Fermi level, per eV and per atom of each element: Ba 5d 0.496, Sr 4d 0.358 and Si 3p 0.553. So the states there are 35% Ba 5d, 13% Sr 4d, 40% Si 3p and 12% in other orbitals. The d shells of Ba and Sr are wide enough to take in part of their neighbours' states, so their shares can be too high. All the states, of both spins, per eV and atom: 0.559 at the Fermi level. Below it they average 1.004 over 0.3 eV and 0.803 over 1.5 eV, and above it 0.897 and 0.483. Averaged over about 0.1 eV, the curve that gives those means has 0.960 at its own Fermi level, so the figures at the Fermi level depend much on how the states are smeared and sampled. Within 1.5 eV of the Fermi level, and averaged over about 0.1 eV, that density is highest (1.30) at −0.40 eV, and stays above half of that from −0.62 to +0.33 eV. It is lowest (0.097) at +0.75 eV.", "The remaining notes are on the crystal's structure and ground state.", "The magnetic order is undecided, since a rougher run with opposed spins, which are slight within the atomic spheres, ended near or below parallel spins and wasn't followed up. DFT often gives a metal weak moments that the real one lacks, so this one's may not be real."]}, "run_times": {"this_property": ["Our DFT code, r²SCAN single point with density of states, 4 runs (10 atoms, 832-point k-mesh for the density of states, spin-polarised): from 49 s (175 k-points) to 83 s (490 k-points) on 16 vCPUs (AMD EPYC), summing to 4.1 min.", "Of these, the runs added for the analysis of the shells (methods run: r²SCAN) used 35 vCPU-minutes.", "Of these, the runs added for the analysis of the Fermi level (methods run: r²SCAN) used 30 vCPU-minutes.", "A calculation may also rest on runs that weren't added for it."]}}